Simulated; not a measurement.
{"formula": "Tl2AgCuF8", "space_group": "P-1", "property": "altermagnetism and spin splitting", "method": {"name": "r²SCAN+U (U = 3 eV on Cu)", "program": "dft", "known_error": "Its classing of a given order agreed with a second analysis for all 137 antiferromagnets in our tests, so it is as sure as the calculated order and structure."}, "notes": ["These values belong to the calculated collinear order, which may well not be the real one, and another order would have others.", "The values leave out spin–orbit coupling.", "The remaining notes are on the crystal's structure and ground state.", "r²SCAN+U can choose the wrong magnetic order, or give one to a crystal that really has none."], "caution": "The crystal's structure or ground state is in some doubt; see the notes after the results.", "structure": {"cell": {"a": 4.193, "b": 5.408, "c": 7.588, "alpha": 87.74, "beta": 88.11, "gamma": 86.68}, "sites": [["Tl", "2i", 0.4327, 0.4967, 0.2516], ["Ag", "1a", 0, 0, 0], ["Cu", "1b", 0, 0, 0.5], ["F", "2i", 0.0834, 0.344, 0.7419], ["F", "2i", 0.1409, 0.1485, 0.2873], ["F", "2i", 0.3582, 0.7496, 0.5006], ["F", "2i", 0.4389, 0.7344, 0.988]], "relaxed_in": "r²SCAN+U (U = 3 eV on Cu)", "starting_structure": "a calculated one from the Alexandria database"}, "values": {"is_altermagnet": false, "largest_spin_moment_within_a_sphere_μB": 0.76}, "ground_state": {"method": "r²SCAN+U", "program": "dft", "energy_above_hull_meV_per_atom": 74, "magnetic_order": "antiferromagnetic", "kind_of_order_is_decided_in_this_method": false}, "notes_on_the_results": {"notes": ["In the calculated order, spins are opposed in all of the Cu–Cu pairs at 4.19 Å and in all at 5.41 Å. The real crystal's pattern can be another.", "It isn't an altermagnet, since a translation takes one spin's atoms to the other's, which makes the two spins' bands the same at every k-point. None of the orders that were searched is one.", "The remaining notes are on the crystal's structure and ground state.", "The magnetic order is undecided, since the lowest states are too close to rank with confidence.", "The crystal comes out as a metal with its U, which suits insulators: a U favours moments, and an order of charges or orbitals that would open a gap can be missed."]}}